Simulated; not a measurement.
{"material": "Ag(001) on Li₃PO₄(110) (lithiophosphate structure)", "family": "metal films on oxides and halides", "design": {"metal": "Ag(001)", "substrate": "Li3PO4(110)"}, "interface": "Ag(001) on Li₃PO₄(110) (lithiophosphate structure)", "metal_structure": "fcc", "model": "A clean film on a clean face, at 0 K. It is strained to a common cell with at least six of its atoms to a layer, and never to a smaller one or a multiple of that, even where the two lattices match, so it usually meets the face at many different sites. The work of adhesion is the work to part them, or twice the metal's surface energy if that is less. The contact angle follows from it by the Young–Dupré equation.", "method": "r²SCAN+rVV10 with PAW at 450 eV, in the DFT code. The learned potential PET-MAD searched for the face's reconstruction and the film's placing, and DFT relaxed the lowest that it found, with the ceramic's lower half held and the film's outer layers rigid. There is no dipole correction. Each material's crystal and surface energy, and an insulator's band edges, were calculated once beforehand, and aren't among this design's timed runs.", "check_against_measurements": {"summary": "The work of adhesion was compared with published wetting, mostly read at second hand (Harding 1970, Ogino 1973, Li 1992, Gladkikh 2015, and others). Nearly all is of liquid drops, whose works were divided by 0.78, the median ratio of the liquids' measured tensions to the calculated surface energies. On 46 pairs, changes were 0.73 J/m² off, against 0.84 for predicting none, but changes of substrate alone were no better than predicting none, and Fe, Co and Ni on silica came out about 1 J/m² too low. So the least change is supported only for a change of metal. A single contact angle, fitted to all pairs, does better, at 0.60. Pairs that reacted in the laboratory were left out, though some are allowed here, such as Ti on MgO. The angle was not scored, and the height and the barrier are unchecked. Three pairs that were found later, on Y₂O₃ and BaTiO₃, were missed by 0.4 to 0.6 J/m², and leave those figures nearly as they are. Only 16 of the listed crystals were compared, so the rest are unchecked, as are films of Sb, Bi and compounds.", "properties": {"work of adhesion": {"bar": "missed, with an error in a change of 0.73 J/m² where at most 0.45 was allowed, and 73% of signs right where 80% were needed", "least_change_taken_as_resolved": "0.8 J/m²"}}, "failed": {"a work of adhesion's change between two substrates": "an error in a change of 0.68 J/m², against a bar of 0.45 and 0.60 for predicting no change"}}, "work_of_adhesion_J_per_m2": 0.4, "work_to_part_J_per_m2": 0.4, "work_to_part_before_sides_relax_J_per_m2": 0.43, "work_to_part_by_PET_MAD_J_per_m2": 0.17, "given_back_as_sides_relax_J_per_m2": {"film": 0.01, "ceramic": 0.01}, "contact_angle_degrees": 134, "metal_surface_energy_J_per_m2": 1.29, "ceramic_surface_energy_mean_of_both_faces_J_per_m2": 0.68, "first_layer_above_highest_ceramic_atom_angstrom": 2.43, "first_layer_to_nearest_ceramic_atom": {"Ag–Li": {"least_angstrom": 2.7, "mean_angstrom": 3.21, "film_atoms": 14, "film_atoms_near_the_least": 4, "near_means_within_angstrom": 0.35}, "Ag–O": {"least_angstrom": 2.5, "mean_angstrom": 3.3, "film_atoms": 14, "film_atoms_near_the_least": 2, "near_means_within_angstrom": 0.35}, "Ag–P": {"least_angstrom": 3.55, "mean_angstrom": 4.26, "film_atoms": 14, "film_atoms_near_the_least": 2, "near_means_within_angstrom": 0.35}}, "in_the_top_angstrom_of_a_cell_of_the_bare_face": "3 Li and 3 O", "area_angstrom2": 115.2, "film_principal_strains": [0.0225, -0.0308], "angle_as_laid_between_film_shortest_in_plane_bond_and_face_shortest_repeat_degrees": 11.7, "k_mesh": [3, 2, 1], "electron_barrier_with_HSE06_edges_eV": 4.61, "ceramic_HSE06_gap_on_its_mesh_eV": 8.09, "barrier_range_over_the_middle_atoms_eV": 0.16, "barrier_definition": "The bulk's HSE06 conduction edge, lined up on the electrostatic potential at the slab's middle atoms, less the slab's r²SCAN+rVV10 Fermi level. The range is the span of those atoms' line-ups. That span is between single sites of a thin, relaxed slab, and isn't the mean's error. In 173 test designs the innermost atoms alone moved the mean by at most about 0.25 eV.", "bulk_HSE06_and_r2SCAN_edges_seconds_on_16_CPUs": 37, "crystals": ["Li₃PO₄ is indexed in Pmn21, with a = 6.056 Å, b = 5.193 Å, c = 4.814 Å, as DFT relaxed it. It started from the Crystallography Open Database's entry 9012500, which PET-MAD relaxed first."], "structure_relaxed_by_PET_MAD": {"cell_angstrom": [[-7.978, 4.814, 0.0], [-7.978, -9.628, 0.0], [0.0, 0.0, 30.537]], "elements": ["Li", "Li", "Li", "O", "O", "O", "Li", "Li", "Li", "O", "O", "O", "Li", "Li", "Li", "O", "O", "O", "P", "P", "P", "O", "O", "O", "O", "O", "O", "P", "P", "P", "O", "O", "O", "Li", "Li", "Li", "O", "O", "O", "Li", "Li", "Li", "O", "O", "O", "Li", "Li", "Li", "Li", "Li", "Li", "O", "O", "O", "Li", "Li", "Li", "O", "O", "O", "Li", "Li", "Li", "O", "O", "O", "P", "P", "P", "O", "O", "O", "O", "O", "O", "P", "P", "P", "O", "O", "O", "Li", "Li", "Li", "O", "O", "O", "Li", "Li", "Li", "O", "O", "O", "Li", "Li", "Li", "Li", "Li", "Li", "O", "O", "O", "Li", "Li", "Li", "O", "O", "O", "Li", "Li", "Li", "O", "O", "O", "P", "P", "P", "O", "O", "O", "O", "O", "O", "P", "P", "P", "O", "O", "O", "Li", "Li", "Li", "O", "O", "O", "Li", "Li", "Li", "O", "O", "O", "Li", "Li", "Li", "Ag", "Ag", "Ag", "Ag", "Ag", "Ag", "Ag", "Ag", "Ag", "Ag", "Ag", "Ag", "Ag", "Ag", "Ag", "Ag", "Ag", "Ag", "Ag", "Ag", "Ag", "Ag", "Ag", "Ag", "Ag", "Ag", "Ag", "Ag", "Ag", "Ag", "Ag", "Ag", "Ag", "Ag", "Ag", "Ag", "Ag", "Ag", "Ag", "Ag", "Ag", "Ag", "Ag", "Ag", "Ag", "Ag", "Ag", "Ag", "Ag", "Ag", "Ag", "Ag", "Ag", "Ag", "Ag", "Ag"], "positions_angstrom": [[-8.407, -2.452, 5.5], [-8.407, -7.266, 5.5], [-8.407, 2.362, 5.5], [-8.675, -4.318, 5.542], [-8.675, -9.132, 5.542], [-8.675, 0.496, 5.542], [-6.888, -4.865, 5.764], [-14.866, -4.865, 5.764], [-6.888, -0.051, 5.764], [-6.638, -6.725, 5.896], [-6.638, 2.904, 5.896], [-6.638, -1.911, 5.896], [-11.325, -2.441, 6.387], [-11.325, -7.255, 6.387], [-3.347, -2.441, 6.387], [-11.059, -4.286, 6.429], [-3.081, 0.528, 6.429], [-11.059, 0.528, 6.429], [-9.641, -0.01, 6.629], [-9.641, -4.824, 6.629], [-1.663, -0.01, 6.629], [-9.677, -1.566, 6.589], [-9.677, -6.38, 6.589], [-1.699, -1.566, 6.589], [-14.112, -3.981, 7.226], [-6.134, 0.833, 7.226], [-6.134, -3.981, 7.226], [-6.155, -7.252, 7.259], [-6.155, 2.376, 7.259], [-6.155, -2.438, 7.259], [-12.704, -1.925, 7.559], [-12.704, -6.739, 7.559], [-4.726, -1.925, 7.559], [-4.468, -4.806, 7.633], [-12.446, -4.806, 7.633], [-4.468, 0.008, 7.633], [-9.121, -4.382, 8.03], [-1.143, 0.432, 8.03], [-9.121, 0.432, 8.03], [-9.005, -2.399, 8.252], [-9.005, -7.213, 8.252], [-9.005, 2.416, 8.252], [-7.118, -6.779, 8.376], [-7.118, 2.849, 8.376], [-7.118, -1.965, 8.376], [-7.283, -4.808, 8.583], [-15.261, -4.808, 8.583], [-7.283, 0.006, 8.583], [-11.905, -2.409, 9.32], [-11.905, -7.223, 9.32], [-3.927, -2.409, 9.32], [-12.075, -4.366, 9.508], [-4.097, 0.448, 9.508], [-4.097, -4.366, 9.508], [-10.184, -0.006, 9.596], [-10.184, -4.82, 9.596], [-2.206, -0.006, 9.596], [-10.039, -1.944, 9.834], [-10.039, -6.758, 9.834], [-2.061, -1.944, 9.834], [-6.733, -7.229, 10.225], [-6.733, 2.399, 10.225], [-6.733, -2.415, 10.225], [-14.463, -4.346, 10.342], [-6.485, 0.468, 10.342], [-6.485, -4.346, 10.342], [-5.052, -4.86, 10.616], [-13.03, -4.86, 10.616], [-5.052, -0.046, 10.616], [-13.049, -1.589, 10.638], [-13.049, -6.403, 10.638], [-5.071, -1.589, 10.638], [-9.533, -3.994, 11.19], [-1.551, 0.817, 11.186], [-9.532, 0.817, 11.189], [-9.553, -2.453, 11.213], [-9.553, -7.27, 11.21], [-9.553, 2.358, 11.211], [-8.121, -1.939, 11.495], [-8.121, -6.752, 11.491], [-8.12, 2.872, 11.492], [-7.872, -4.822, 11.599], [-15.848, -4.828, 11.595], [-7.872, -0.01, 11.602], [-12.546, -4.356, 12.0], [-4.568, 0.461, 12.0], [-4.568, -4.35, 11.999], [-12.387, -2.422, 12.22], [-4.414, 2.398, 12.223], [-4.415, -2.413, 12.224], [-10.506, -1.961, 12.327], [-10.509, -6.783, 12.322], [-2.529, -1.966, 12.325], [-10.678, -0.003, 12.505], [-10.682, -4.824, 12.5], [-2.696, -0.008, 12.502], [-7.317, -7.23, 13.23], [-7.318, 2.405, 13.236], [-7.327, -2.392, 13.249], [-15.46, -4.378, 13.445], [-7.485, 0.435, 13.465], [-7.487, -4.364, 13.463], [-5.594, -4.827, 13.548], [-13.566, -4.814, 13.575], [-5.59, 0.015, 13.572], [-13.447, -1.985, 13.793], [-5.473, 2.828, 13.816], [-5.475, -1.956, 13.811], [-10.136, -2.4, 14.202], [-10.125, -7.236, 14.178], [-2.143, -2.398, 14.197], [-9.892, -4.344, 14.267], [-1.896, 0.46, 14.279], [-9.88, 0.476, 14.284], [-8.451, -0.03, 14.581], [-8.464, -4.856, 14.557], [-0.46, -0.041, 14.564], [-8.466, -1.573, 14.634], [-8.471, -6.398, 14.58], [-8.449, 3.23, 14.602], [-12.885, -3.982, 15.236], [-4.929, 0.828, 15.255], [-4.913, -3.988, 15.195], [-12.935, -2.43, 15.192], [-4.937, 2.381, 15.202], [-4.943, -2.438, 15.185], [-11.529, -1.875, 15.428], [-11.495, -6.722, 15.412], [-3.536, -1.894, 15.428], [-11.245, -0.033, 15.48], [-11.231, -4.866, 15.504], [-3.26, -0.033, 15.503], [-7.944, -9.134, 15.924], [-7.96, 0.517, 15.941], [-7.991, -4.34, 15.935], [-7.767, -7.26, 16.083], [-7.714, 2.38, 16.091], [-7.757, -2.486, 16.105], [-5.95, -6.739, 16.264], [-5.885, 2.918, 16.308], [-5.926, -1.96, 16.291], [-6.196, -4.86, 16.257], [-14.146, -4.827, 16.367], [-6.214, -0.076, 16.326], [-21.136, -4.546, 18.923], [-18.344, -5.25, 18.849], [-15.535, -5.918, 18.889], [-20.636, -1.793, 18.723], [-21.747, -7.301, 18.749], [-18.893, -7.999, 18.812], [-24.027, -3.884, 18.802], [-25.13, -9.372, 18.745], [-22.3, -10.073, 18.945], [-19.461, -10.745, 18.805], [-24.618, -6.616, 18.9], [-17.774, -2.498, 18.827], [-22.88, -12.808, 18.89], [-27.989, -8.681, 18.831], [-22.319, -2.827, 20.88], [-19.464, -3.5, 20.905], [-16.629, -4.207, 20.912], [-13.751, -4.909, 20.88], [-22.881, -5.585, 20.896], [-20.042, -6.288, 20.898], [-17.198, -6.978, 20.898], [-26.3, -7.672, 20.897], [-23.442, -8.328, 20.882], [-20.592, -9.01, 20.882], [-17.769, -9.714, 20.898], [-26.884, -10.402, 20.843], [-24.058, -11.079, 20.904], [-21.147, -11.784, 20.918], [-21.176, -4.554, 22.999], [-18.327, -5.242, 22.999], [-15.478, -5.929, 22.999], [-20.606, -1.803, 22.999], [-21.746, -7.305, 22.999], [-18.897, -7.992, 22.999], [-24.026, -3.866, 22.999], [-25.165, -9.368, 22.999], [-22.316, -10.056, 22.999], [-19.467, -10.743, 22.999], [-24.596, -6.617, 22.999], [-17.757, -2.491, 22.999], [-22.886, -12.807, 22.999], [-28.015, -8.68, 22.999], [-22.316, -2.834, 25.037], [-19.467, -3.522, 25.037], [-16.618, -4.21, 25.037], [-13.768, -4.898, 25.037], [-22.886, -5.585, 25.037], [-20.037, -6.273, 25.037], [-17.187, -6.961, 25.037], [-26.305, -7.649, 25.037], [-23.456, -8.336, 25.037], [-20.606, -9.024, 25.037], [-17.757, -9.712, 25.037], [-26.875, -10.4, 25.037], [-24.026, -11.087, 25.037], [-21.176, -11.775, 25.037]]}, "structure_relaxed_by_DFT": {"cell_angstrom": [[-7.978, 4.814, 0.0], [-7.978, -9.628, 0.0], [0.0, 0.0, 30.537]], "elements": ["Li", "Li", "Li", "O", "O", "O", "Li", "Li", "Li", "O", "O", "O", "Li", "Li", "Li", "O", "O", "O", "P", "P", "P", "O", "O", "O", "O", "O", "O", "P", "P", "P", "O", "O", "O", "Li", "Li", "Li", "O", "O", "O", "Li", "Li", "Li", "O", "O", "O", "Li", "Li", "Li", "Li", "Li", "Li", "O", "O", "O", "Li", "Li", "Li", "O", "O", "O", "Li", "Li", "Li", "O", "O", "O", "P", "P", "P", "O", "O", "O", "O", "O", "O", "P", "P", "P", "O", "O", "O", "Li", "Li", "Li", "O", "O", "O", "Li", "Li", "Li", "O", "O", "O", "Li", "Li", "Li", "Li", "Li", "Li", "O", "O", "O", "Li", "Li", "Li", "O", "O", "O", "Li", "Li", "Li", "O", "O", "O", "P", "P", "P", "O", "O", "O", "O", "O", "O", "P", "P", "P", "O", "O", "O", "Li", "Li", "Li", "O", "O", "O", "Li", "Li", "Li", "O", "O", "O", "Li", "Li", "Li", "Ag", "Ag", "Ag", "Ag", "Ag", "Ag", "Ag", "Ag", "Ag", "Ag", "Ag", "Ag", "Ag", "Ag", "Ag", "Ag", "Ag", "Ag", "Ag", "Ag", "Ag", "Ag", "Ag", "Ag", "Ag", "Ag", "Ag", "Ag", "Ag", "Ag", "Ag", "Ag", "Ag", "Ag", "Ag", "Ag", "Ag", "Ag", "Ag", "Ag", "Ag", "Ag", "Ag", "Ag", "Ag", "Ag", "Ag", "Ag", "Ag", "Ag", "Ag", "Ag", "Ag", "Ag", "Ag", "Ag"], "positions_angstrom": [[-8.407, -2.452, 5.5], [-8.407, -7.266, 5.5], [-8.407, 2.362, 5.5], [-8.675, -4.318, 5.542], [-8.675, -9.132, 5.542], [-8.675, 0.496, 5.542], [-6.888, -4.865, 5.764], [-14.866, -4.865, 5.764], [-6.888, -0.051, 5.764], [-6.638, -6.725, 5.896], [-6.638, 2.904, 5.896], [-6.638, -1.911, 5.896], [-11.325, -2.441, 6.387], [-11.325, -7.255, 6.387], [-3.347, -2.441, 6.387], [-11.059, -4.286, 6.429], [-3.081, 0.528, 6.429], [-11.059, 0.528, 6.429], [-9.641, -0.01, 6.629], [-9.641, -4.824, 6.629], [-1.663, -0.01, 6.629], [-9.677, -1.566, 6.589], [-9.677, -6.38, 6.589], [-1.699, -1.566, 6.589], [-14.112, -3.981, 7.226], [-6.134, 0.833, 7.226], [-6.134, -3.981, 7.226], [-6.155, -7.252, 7.259], [-6.155, 2.376, 7.259], [-6.155, -2.438, 7.259], [-12.704, -1.925, 7.559], [-12.704, -6.739, 7.559], [-4.726, -1.925, 7.559], [-4.468, -4.806, 7.633], [-12.446, -4.806, 7.633], [-4.468, 0.008, 7.633], [-9.121, -4.382, 8.03], [-1.143, 0.432, 8.03], [-9.121, 0.432, 8.03], [-9.005, -2.399, 8.252], [-9.005, -7.213, 8.252], [-9.005, 2.416, 8.252], [-7.118, -6.779, 8.376], [-7.118, 2.849, 8.376], [-7.118, -1.965, 8.376], [-7.283, -4.808, 8.583], [-15.261, -4.808, 8.583], [-7.283, 0.006, 8.583], [-11.905, -2.409, 9.32], [-11.905, -7.223, 9.32], [-3.927, -2.409, 9.32], [-12.075, -4.366, 9.508], [-4.097, 0.448, 9.508], [-4.097, -4.366, 9.508], [-10.184, -0.006, 9.596], [-10.184, -4.82, 9.596], [-2.206, -0.006, 9.596], [-10.039, -1.944, 9.834], [-10.039, -6.758, 9.834], [-2.061, -1.944, 9.834], [-6.733, -7.229, 10.225], [-6.733, 2.399, 10.225], [-6.733, -2.415, 10.225], [-14.463, -4.346, 10.342], [-6.485, 0.468, 10.342], [-6.485, -4.346, 10.342], [-5.052, -4.86, 10.616], [-13.03, -4.86, 10.616], [-5.052, -0.046, 10.616], [-13.049, -1.589, 10.638], [-13.049, -6.403, 10.638], [-5.071, -1.589, 10.638], [-9.533, -3.996, 11.19], [-1.553, 0.816, 11.188], [-9.533, 0.816, 11.19], [-9.553, -2.453, 11.214], [-9.552, -7.269, 11.212], [-9.553, 2.359, 11.213], [-8.12, -1.938, 11.492], [-8.12, -6.752, 11.49], [-8.12, 2.873, 11.49], [-7.871, -4.821, 11.608], [-15.847, -4.825, 11.607], [-7.87, -0.008, 11.61], [-12.544, -4.353, 11.998], [-4.566, 0.464, 11.997], [-4.566, -4.348, 11.996], [-12.389, -2.416, 12.231], [-4.416, 2.404, 12.235], [-4.416, -2.408, 12.234], [-10.504, -1.959, 12.328], [-10.507, -6.779, 12.324], [-2.527, -1.963, 12.327], [-10.676, 0.002, 12.524], [-10.679, -4.818, 12.518], [-2.694, -0.003, 12.521], [-7.313, -7.228, 13.249], [-7.315, 2.409, 13.254], [-7.324, -2.397, 13.258], [-15.457, -4.378, 13.446], [-7.482, 0.439, 13.457], [-7.484, -4.368, 13.456], [-5.588, -4.824, 13.562], [-13.562, -4.805, 13.59], [-5.585, 0.018, 13.583], [-13.438, -1.976, 13.797], [-5.468, 2.842, 13.818], [-5.472, -1.95, 13.809], [-10.135, -2.392, 14.219], [-10.121, -7.23, 14.195], [-2.14, -2.392, 14.214], [-9.882, -4.333, 14.276], [-1.89, 0.466, 14.288], [-9.872, 0.484, 14.29], [-8.441, -0.024, 14.583], [-8.452, -4.85, 14.565], [-0.452, -0.034, 14.576], [-8.459, -1.569, 14.631], [-8.466, -6.394, 14.591], [-8.443, 3.234, 14.616], [-12.877, -3.97, 15.241], [-4.914, 0.839, 15.248], [-4.901, -3.979, 15.194], [-12.931, -2.415, 15.203], [-4.93, 2.395, 15.206], [-4.942, -2.427, 15.188], [-11.522, -1.861, 15.438], [-11.488, -6.703, 15.41], [-3.535, -1.88, 15.428], [-11.222, -0.018, 15.525], [-11.22, -4.846, 15.531], [-3.246, -0.023, 15.539], [-7.93, -9.122, 15.927], [-7.94, 0.523, 15.935], [-7.966, -4.326, 15.932], [-7.776, -7.24, 16.121], [-7.72, 2.393, 16.127], [-7.766, -2.464, 16.129], [-5.948, -6.724, 16.27], [-5.876, 2.924, 16.314], [-5.928, -1.948, 16.288], [-6.175, -4.837, 16.282], [-14.133, -4.811, 16.387], [-6.19, -0.053, 16.344], [-21.137, -4.545, 18.912], [-18.338, -5.243, 18.831], [-15.535, -5.923, 18.878], [-20.64, -1.796, 18.697], [-21.744, -7.304, 18.73], [-18.884, -7.993, 18.792], [-24.029, -3.888, 18.805], [-25.14, -9.376, 18.742], [-22.309, -10.074, 18.94], [-19.47, -10.738, 18.793], [-24.638, -6.618, 18.87], [-17.769, -2.494, 18.802], [-22.878, -12.814, 18.887], [-27.995, -8.681, 18.813], [-22.319, -2.832, 20.851], [-19.463, -3.501, 20.864], [-16.632, -4.207, 20.879], [-13.75, -4.914, 20.845], [-22.886, -5.593, 20.85], [-20.04, -6.284, 20.862], [-17.202, -6.977, 20.863], [-26.306, -7.668, 20.86], [-23.452, -8.327, 20.845], [-20.595, -9.007, 20.844], [-17.772, -9.717, 20.863], [-26.89, -10.406, 20.811], [-24.061, -11.084, 20.868], [-21.151, -11.785, 20.887], [-21.178, -4.556, 22.924], [-18.329, -5.244, 22.924], [-15.48, -5.932, 22.924], [-20.608, -1.805, 22.924], [-21.748, -7.307, 22.924], [-18.899, -7.995, 22.924], [-24.027, -3.868, 22.924], [-25.167, -9.37, 22.924], [-22.318, -10.058, 22.924], [-19.469, -10.746, 22.924], [-24.597, -6.619, 22.924], [-17.759, -2.493, 22.924], [-22.888, -12.809, 22.924], [-28.016, -8.682, 22.924], [-22.318, -2.837, 24.962], [-19.469, -3.524, 24.962], [-16.619, -4.212, 24.962], [-13.77, -4.9, 24.962], [-22.888, -5.588, 24.962], [-20.038, -6.275, 24.962], [-17.189, -6.963, 24.962], [-26.307, -7.651, 24.962], [-23.458, -8.338, 24.962], [-20.608, -9.026, 24.962], [-17.759, -9.714, 24.962], [-26.877, -10.402, 24.962], [-24.027, -11.089, 24.962], [-21.178, -11.777, 24.962]]}, "run_times": ["search of a film's placings with PET-MAD (200 atoms): 84 s on 16 vCPUs (Intel Xeon).", "r²SCAN+rVV10 relaxation of a slab, 5 runs (56 to 200 atoms): 37 to 351 s each on 16 vCPUs (AMD EPYC).", "r²SCAN+rVV10 levels of a slab (200 atoms): 191 s on 16 vCPUs (AMD EPYC)."]}